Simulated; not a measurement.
{"formula": "ScZr2Au", "space_group": "P4mm", "property": "electric field gradients and quadrupole couplings", "method": {"name": "r²SCAN", "program": "dft", "known_error": "These runs use the DFT code's usual PAW data, as the ground state did."}, "notes": ["The gradients are for atoms at rest. Vzz is the tensor's principal value of largest size. A coupling is the size of eQVzz/h, for the isotope's tabulated quadrupole moment Q (Stone, IAEA, INDC(NDS)-0833, 2021). A site's number counts its element's sites in the structure's order.", "Spin–orbit coupling is left out, which can move the gradients at and beside Au. In our tests it moved some heavy elements' by next to nothing, and Bi's in Bi₂Se₃ by over half.", "The gradients are those of the magnetic state, whose order, uneven filling of the orbitals or slight distortion can give a site a gradient or an asymmetry that the structure's symmetry forbids. Where it makes a site's atoms differ, the largest is given. An NQR line leaves out the hyperfine field of that order, which would split it."], "caution": "Some of these results are doubtful; see the notes after them.", "structure": {"cell": {"a": 3.257, "c": 8.173}, "sites": [["Sc", "1a", 0, 0, 0], ["Zr", "1a", 0, 0, 0.4524], ["Zr", "1b", 0.5, 0.5, 0.7167], ["Au", "1b", 0.5, 0.5, 0.2146]], "relaxed_in": "r²SCAN", "starting_structure": "a calculated one from the Alexandria database"}, "values": {"sites": {"Sc": {"Vzz_1e21_V_per_m2": 0.17, "asymmetry": 0.0, "isotope": "45Sc", "quadrupole_coupling_size_MHz": 0.891, "highest_NQR_line_MHz": 0.191}, "Zr1": {"Vzz_1e21_V_per_m2": -0.09, "asymmetry": 0.0, "isotope": "91Zr", "quadrupole_coupling_size_MHz": 0.383, "highest_NQR_line_MHz": 0.115}, "Zr2": {"Vzz_1e21_V_per_m2": 0.04, "asymmetry": 0.0, "isotope": "91Zr", "quadrupole_coupling_size_MHz": 0.188, "highest_NQR_line_MHz": 0.057}, "Au": {"Vzz_1e21_V_per_m2": -15.8, "asymmetry": 0.0, "Vzz_axis": "along c", "isotope": "197Au", "quadrupole_coupling_size_MHz": 209, "highest_NQR_line_MHz": 105}}}, "ground_state": {"method": "r²SCAN", "program": "dft", "energy_above_hull_meV_per_atom": 93, "magnetic_order": "ferromagnetic", "kind_of_order_is_decided_in_this_method": false}, "notes_on_the_results": {"notes": ["By Löwdin's projections in the DFT code, Au's d orbitals hold 9.59 electrons, and dxy + dx²−y² − (dxz + dyz)/2 − dz² is +0.01, with z along the axis of Vzz. These counts move charge from anions to cations, so they compare only between sites with like neighbours, and to about 0.03 electron. A positive imbalance makes Vzz more positive, but uneven p orbitals, which aren't counted, often outweigh it.", "The gradient at Au is less sure than the known error says. Those of linear gold(I) were 11 to 38% too small, and those of square-planar gold(III) up to 1.9 mm/s off, most of all where the measured one is near zero.", "At Sc, Zr1 and Zr2, a coarser mesh of k-points may change the gradient by up to a quarter, or by 0.04 × 10²¹ V/m² where it is small.", "The remaining notes are on the crystal's structure and ground state.", "The magnetic order is undecided, since the lowest states are too close to rank with confidence. DFT often gives a metal weak moments that the real one lacks, so this one's may not be real."]}, "run_times": {"this_property": ["r²SCAN single point with electric field gradients (4 atoms, 11,520 k-points, spin-polarised): 2.3 min on 16 vCPUs (Intel Xeon).", "r²SCAN single point with electric field gradients on a coarser k-mesh as a check (4 atoms, 4,536 k-points, spin-polarised): 1.7 min on 4 vCPUs (Intel Xeon).", "r²SCAN single point (4 atoms, 2,400 k-points, spin-polarised): 1.7 min on 4 vCPUs (AMD EPYC).", "Together these used 50 vCPU-minutes."]}}